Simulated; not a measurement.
{"formula": "YPd3", "space_group": "Pm-3m", "property": "the formation energy and the cohesive energy", "method": {"name": "the RPA on formation and cohesion, starting from the crystal as relaxed in r²SCAN", "program": "VASP 6.6.1", "as_run": ["VASP calculated the energy by the RPA, with exact exchange, on r²SCAN's orbitals, for the structure that r²SCAN relaxed, and moved no atom."], "by_quantity": ["formation energy, cohesive energy: RPA"], "in_general": "Exact exchange plus correlation in the random-phase approximation (RPA), on r²SCAN's orbitals, for the relaxed crystal, its elements and most free atoms, without vibrations. It takes metals and magnets. In our tests it missed 41 measured formation enthalpies by 0.05 eV per atom on average, and r²SCAN by 0.07. Twelve light insulators' cohesive energies were 0.1 to 0.4 eV per atom below the measurements in Goldzak et al. (2022). VASP gives the exchange and correlation energies. In a second check, our DFT code repeats them for the crystal and most elements, but no free atom. Our own scripts combine and extrapolate runs with several cutoffs, k-meshes, boxes and frozen cores.", "caveats": ["The error is judged from the changes with the k-mesh and from tests against a second program. The cohesive energy's error also has an allowance for the free atoms, which is largest, and partly a guess, for an open d shell. Both errors leave out the RPA's own error.", "The RPA's orbitals, r²SCAN's and not PBEsol's, were chosen here partly because they matched measured energies and volumes slightly better, in tests that may have included this crystal."]}, "notes": ["VASP calculated the energy by the RPA, with exact exchange, on r²SCAN's orbitals, for the structure that r²SCAN relaxed, and moved no atom.", "The error is judged from the changes with the k-mesh and from tests against a second program. The cohesive energy's error also has an allowance for the free atoms, which is largest, and partly a guess, for an open d shell. Both errors leave out the RPA's own error. Between two forms of one formula the elements cancel, which usually leaves an error of 0.01 to 0.025 eV per atom. The calculations went as far as 125 k-points for YPd₃, with reduced cutoffs on the finest mesh."], "structure": {"cell": {"a": 4.095}, "sites": [["Y", "1a", 0, 0, 0], ["Pd", "3c", 0, 0.5, 0.5]], "relaxed_in": "r²SCAN", "starting_structure": "a measured one from the Crystallography Open Database"}, "values": {"formation_energy_by_the_RPA_in_eV_per_atom": -0.92, "cohesive_energy_by_the_RPA_in_eV_per_atom": 4.66}, "notes_on_the_results": {"notes": ["Formation energy by the RPA: −0.92 ± 0.03 eV per atom, from hcp Y (space group P6_3/mmc) and fcc Pd (space group Fm-3m), whose energies were found beforehand. Solid Y and Pd are as r²SCAN+rVV10 relaxed them.", "r²SCAN itself gives a formation energy of −0.883 eV per atom. From the RPA's forms of the elements, without the false moments that it gives metallic Y and Pd, it would give about −0.90.", "Cohesive energy by the RPA: 4.66 ± 0.11 eV per atom, from free atoms, without zero-point motion. For comparison, it gives 4.3 ± 0.3 for hcp Y and 3.57 for fcc Pd, in eV per atom.", "r²SCAN itself gives a cohesive energy of 4.99 eV per atom."], "on_the_method": {"uncertainty_of_the_calculation": {"formation energy": "0.03 eV per atom", "cohesive energy": "0.11 eV per atom"}}}, "run_times": {"this_calculation": ["Choice of k-meshes: 1 s on 4 vCPUs (AMD EPYC).", "VASP, r²SCAN ground state (4 atoms, 18×18×18 k-mesh): 2.6 min on 16 vCPUs (AMD EPYC).", "VASP, RPA@r²SCAN total energy with its ground state (4 atoms, 3×3×3 k-mesh, 460 eV cutoff, all bands, 307 eV response cutoff): 6.7 min on 32 vCPUs (AMD EPYC).", "VASP, RPA@r²SCAN total energy at reduced cutoffs with its ground state, 2 runs (4 atoms, 380 eV cutoff, bands to 210 eV, 143 eV response cutoff): 1.8 min (3×3×3 k-mesh) and 6.4 min (4×4×4 k-mesh) on 16 vCPUs (AMD EPYC).", "VASP, RPA@r²SCAN total energy at reduced cutoffs with its ground state (4 atoms, 5×5×5 k-mesh, 380 eV cutoff, bands to 210 eV, 143 eV response cutoff): 4.6 min on 32 vCPUs (AMD EPYC).", "Together these used 8.9 vCPU-hours."]}}